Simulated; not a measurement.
{"formula": "Ti2Nb2Ir", "space_group": "I4/mmm", "property": "electric field gradients and quadrupole couplings", "method": {"name": "r²SCAN", "program": "dft", "known_error": "These runs use's own PAW data, which differ from the ground state's."}, "notes": ["The gradients are for atoms at rest. Vzz is the tensor's principal value of largest size. A coupling is the size of eQVzz/h, for the isotope's tabulated quadrupole moment Q (Stone, IAEA, INDC(NDS)-0833, 2021).", "Spin–orbit coupling is left out, which can move the gradients at and beside Ir. In our tests it moved some heavy elements' by next to nothing, and Bi's in Bi₂Se₃ by over half."], "caution": "Some of these results are doubtful; see the notes after them.", "values": {"sites": {"Ti": {"Vzz_1e21_V_per_m2": 0.03}, "Nb": {"Vzz_1e21_V_per_m2": 4.16, "asymmetry": 0.0, "isotope": "93Nb", "quadrupole_coupling_size_MHz": 32.2, "highest_NQR_line_MHz": 5.36}, "Ir": {"Vzz_1e21_V_per_m2": -24.4, "asymmetry": 0.0, "Vzz_axis": "along c", "isotope": "191Ir", "quadrupole_coupling_size_MHz": 482, "highest_NQR_line_MHz": 241}}}, "structure": {"cell": {"a": 3.158, "c": 16.338}, "sites": [["Ti", "4e", 0, 0, 0.4048], ["Nb", "4e", 0, 0, 0.1993], ["Ir", "2a", 0, 0, 0]], "relaxed_in": "r²SCAN", "starting_structure": "a guess, made by putting other elements into a known structure and scaling its cell"}, "ground_state": {"method": "r²SCAN", "program": "dft", "energy_above_hull_meV_per_atom": 47, "magnetic_order": "none"}, "notes_on_the_results": {"notes": ["By Löwdin's projections in the DFT code, Ir's d orbitals hold 8.01 electrons, and dxy + dx²−y² − (dxz + dyz)/2 − dz² is −0.02, with z along the axis of Vzz. These counts move charge from anions to cations, so they compare only between sites with like neighbours, and to about 0.03 electron. A positive imbalance makes Vzz more positive, but uneven p orbitals, which aren't counted, often outweigh it.", "The gradient at Ir is less sure than the known error says.", "At Ti and Nb, a coarser mesh of k-points may change the gradient by up to a quarter, or by 0.04 × 10²¹ V/m² where it is small.", "At Ti the asymmetry comes out as 0.00, and 49Ti's coupling and highest NQR line as 0.16 and 0.034 MHz. Only Vzz is given as a value, and it shows only that the gradient is near zero, since in a metal so small a one may be mostly the k-mesh's noise."]}, "run_times": {"this_property": ["r²SCAN single point with electric field gradients (5 atoms, 5,400 k-points): 70 s on 4 vCPUs (Intel Xeon).", "r²SCAN single point with electric field gradients on a coarser k-mesh as a check (5 atoms, 2,304 k-points): 25 s on 4 vCPUs (Intel Xeon).", "r²SCAN single point (5 atoms, 1,024 k-points): 12 s on 4 vCPUs (AMD EPYC).", "Together these used 7.1 vCPU-minutes."]}}